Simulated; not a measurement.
{"formula": "V4CrFe", "space_group": "P4/mmm", "property": "plasma frequency and Fermi velocity", "method": {"name": "r²SCAN", "program": "The DFT code and BoltzTraP2 26.3.1", "known_error": "In our tests on 28 metals, its plasma frequencies missed the measured ones by 13% in the median and were mostly too high, most of all in the magnets Fe and FeSn, at 1.7 and 2.6 times the measured."}, "notes": ["BoltzTraP2 interpolated the bands from 612 irreducible k-points. The sums over the Fermi surface are at 300 K, without spin–orbit coupling. The plasma frequency is Drude's, unscreened. All electrons are taken to have one mean free path λ, which isn't calculated. Correlations that make electrons heavier are left out.", "These are the figures of the magnetic order that is given, and can change much with that order.", "The remaining notes are on the crystal's structure and ground state.", "r²SCAN puts the magnetic metals Cr, Fe and Co too low in energy beside many of their compounds, so one that has been made can seem unstable, most of all where that element is among its competing phases.", "r²SCAN can give a metal moments that are too large, or that the real one lacks, and can choose the wrong order."], "caution": "The crystal's structure or ground state is in some doubt; see the notes after the results.", "values": {"plasma_frequency_eV": 5.12, "rms_fermi_velocity_1e5_m_per_s": 4.34, "resistivity_times_mean_free_path_1e-16_ohm_m2": 8.69, "lowest_plasma_frequency_eV": 3.86, "highest_plasma_frequency_eV": 5.64, "resistivity_times_mean_free_path_along_best_axis_1e-16_ohm_m2": 7.01, "resistivity_times_mean_free_path_along_worst_axis_1e-16_ohm_m2": 16.7, "spin_polarisation_of_current_percent": 3}, "structure": {"cell": {"a": 2.927, "c": 8.83}, "sites": [["V", "2g", 0, 0, 0.3371], ["V", "2h", 0.5, 0.5, 0.1621], ["Cr", "1a", 0, 0, 0], ["Fe", "1d", 0.5, 0.5, 0.5]], "relaxed_in": "r²SCAN", "starting_structure": "a calculated one from the Alexandria database"}, "ground_state": {"method": "r²SCAN", "program": "dft", "energy_above_hull_meV_per_atom": 8, "magnetic_order": "ferrimagnetic", "kind_of_order_is_decided_in_this_method": false}, "notes_on_the_results": {"notes": ["The plasma frequency is 5.64 eV in the ab plane and 3.86 along c, with a root mean square of 5.12.", "The resistivity times λ is 7.01 × 10⁻¹⁶ Ω m² in the ab plane and 16.7 along c, with a harmonic mean of 8.69.", "The mean plasma frequency is 3.67 eV for the majority spin and 3.57 eV for the minority spin, which add in squares. In these sums the two spins have 0.23 and 0.45 states per eV and atom, with root-mean-square velocities of 5.36 and 3.71 × 10⁵ m/s. With one relaxation time, the current's spin polarisation is 3%, in favour of the majority spin.", "The remaining notes are on the crystal's structure and ground state.", "Another structure of this formula, one built by analogy with a form of V₄MnFe, in space group C2/m, lies 7 meV per atom below the crystal."]}, "run_times": {"this_property": ["r²SCAN single point with band energies (6 atoms, 1,152 k-points, bands at 105 k-points, spin-polarised): 35 s on 4 vCPUs (AMD EPYC).", "r²SCAN single point with band energies, 4 runs (6 atoms, 1,152 k-points, spin-polarised): from 13 s (bands at 243 k-points) to 22 s (bands at 612 k-points) on 16 vCPUs (AMD EPYC), summing to 63 s.", "BoltzTraP2, band interpolation and Boltzmann transport, 3 runs (6 atoms, 16 bands): from 6 s (105 irreducible k-points) to 9 s (612 irreducible k-points) on 4 vCPUs (Intel Xeon), summing to 22 s.", "Together these used 21 vCPU-minutes."]}}